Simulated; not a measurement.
{"formula": "Ca3Pd4Ge4", "space_group": "I-43m", "property": "optical response and colour of a metal", "method": {"name": "r²SCAN", "program": "dft", "known_error": "In our tests on 21 metals, its reflectance near 633 nm missed the measured one by 4 percentage points in the median, but by 19 to 28 in copper, TiN and AuAl₂, and in an earlier test by 38 in VN."}, "notes": ["The spectrum is that of independent particles, without local fields or spin–orbit coupling. The free electrons' damping isn't calculated, but taken as 0.1 eV. The transitions between bands are smeared by 0.1 eV, and their lifetimes, which would smooth peaks and dips, are left out.", "A reflectance is a flat surface's at normal incidence, and the colour is that of its mirror reflection in daylight. They and ε are means over polarisations. The film is free-standing and has that mean ε, and the sunlight is AM1.5G. The sphere is far smaller than the wavelength, and a value for a range is a mean over photon energy.", "The lowest plasmon is taken as the first energy at which ε₁ rises through zero with an ε₂ under 2, or under 5 if that zero is sharp. The strongest peak of energy loss can lie far higher. Over 8 eV ε₁ often grazes zero, so the plasmon can be many eV wide, and another zero could have counted. Its energy hasn't been tested against measurement."], "caution": "The crystal's structure or ground state is in some doubt; see the notes after the results.", "structure": {"cell": {"a": 7.693}, "sites": [["Ca", "6b", 0, 0.5, 0.5], ["Pd", "8c", 0.14, 0.14, 0.14], ["Ge", "8c", 0.3166, 0.3166, 0.3166]], "relaxed_in": "r²SCAN", "starting_structure": "a guess, made by putting other elements into a known structure and scaling its cell"}, "values": {"unscreened_plasma_energy_of_free_electrons_eV": 3.66, "lowest_plasmon_eV": 12.75, "interband_onset_eV": null, "reflectance_percent": {"450 nm": 44, "550 nm": 53, "633 nm": 53, "650 nm": 53}, "permittivity_at_633_nm": {"ε1": -2.1, "ε2": 16}, "interband_ε2": {"0.5 eV": 56, "0.75 eV": 30, "1 eV": 16, "1.25 eV": 16, "1.5 eV": 26, "2 eV": 16, "3 eV": 9.4, "5 eV": 5.4}, "plasmonic_quality_−ε1/ε2_at_633_nm": 0.13, "colour_CIELAB": {"L*": 77, "a*": -2, "b*": 9, "C*": 9}, "sunlight_absorbed_by_an_opaque_piece_percent": 45, "daylight_through_a_10_nm_film_percent": 32, "absorption_of_a_small_sphere_in_water_um2_per_um3": {"400 to 700 nm": 23, "700 to 1350 nm": 7.1}, "mean_interband_ε2_from_800_to_2500_nm": 25}, "ground_state": {"method": "r²SCAN", "program": "dft", "energy_above_hull_meV_per_atom": 105, "magnetic_order": "none"}, "notes_on_the_results": {"notes": ["The mean ε₁ first rises through zero at 1.20 eV, but with an ε₂ of 16 that is too damped to count as a plasmon. The lowest zero that is sharp, or has little loss, is the plasmon at 12.75 eV.", "Up to 8 eV, the mean ε₂ of the transitions between bands has a local peak of 26 at 1.5 eV. It is already over 1 at 0.3 eV, the lowest energy that is looked at, so no onset is given. A clear window, in which it stays under 1 just above the plasmon, is looked for only where the plasmon lies under 5 eV.", "The absorption of a small sphere of it in water has no strong, clear peak between 0.5 and 5 eV, but rises to 80 μm² per μm³ by 5 eV. The sphere's plasmon needs ε₁ near −3.5 and a small ε₂.", "The remaining notes are on the crystal's structure and ground state.", "Another structure of this formula, one from OQMD in space group Immm, lies 78 meV per atom below the crystal."]}, "run_times": {"this_property": ["r²SCAN single point with independent-particle optics (11 atoms, 7×7×7 k-mesh, 182 bands, k·p interpolation between the k-points): 1.9 min on 4 vCPUs (Intel Xeon)."]}}